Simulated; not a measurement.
{"formula": "Pd3In", "space_group": "Pmmn", "property": "Bader charges", "method": {"name": "r²SCAN, with Bader's analysis of the density", "program": "our DFT code", "known_error": "In our tests on over 100 crystals, our DFT code's and VASP's mean charges of an element differed by 0.01 e in the median, and by about 0.3 e at most, in perchlorates, where our DFT code's match a calculation with all the electrons."}, "notes": ["A Bader charge is not an oxidation state: in a salt it's usually smaller, and in an alloy it also counts how the atoms share the space.", "Our own script averages the atoms' charges, and gives any maximum of the density on a bond between two like atoms of a non-metal or metalloid to those atoms.", "Electrons between the atoms, as in an electride, count as an atom's unless the density has a maximum there."], "caution": "The crystal's structure or ground state is in some doubt; see the notes after the results.", "structure": {"origin_choice": 2, "cell": {"a": 4.613, "b": 5.813, "c": 4.77}, "sites": [["Pd", "2a", 0.25, 0.25, 0.1854], ["Pd", "4e", 0.25, 0.5014, 0.681], ["In", "2b", 0.25, 0.75, 0.1806]], "relaxed_in": "r²SCAN", "starting_structure": "a calculated one from the Alexandria database"}, "values": {"mean_charges_e": {"Pd": -0.28, "In": 0.83}, "mean_basin_volumes_Å3": {"Pd": 16.4, "In": 14.7}}, "ground_state": {"method": "r²SCAN", "program": "our DFT code", "energy_above_hull_meV_per_atom": 14, "magnetic_order": "none"}, "notes_on_the_results": {"notes": ["The remaining notes are on the crystal's structure and ground state.", "The crystal lies 14 meV per atom above another structure of this formula, one from the Materials Project in space group I4/mmm."]}, "run_times": {"this_property": ["Our DFT code, r²SCAN single point with Bader charges (8 atoms, 672 k-points): 48 s on 4 vCPUs (Intel Xeon)."]}}